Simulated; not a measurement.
{"series": "Core levels of the products of the adsorption of chlorinating gases on Ru(0001), with a quarter layer of O in hcp hollows (2×2)", "what_changes": "the gas", "about": "These values are gathered from the members' own records, and the series may have further members that aren't given here. A pair of members is compared in the methods that have both. The methods disagree on it if two put it in opposite orders, each by more than any stated margin, and it's otherwise too close to tell if one is within that margin. Signs are counted likewise. A percentage is null where the mean size is within the margin. Agreement between methods doesn't show that they're right.", "quantities": [{"quantity": "Cl 2p3/2 binding energy from the Fermi level, in eV", "methods_and_checks": ["Plane-wave PAW DFT in VASP 6.6.1, as the difference of total energies with and without a core hole, corrected on a surface for the hole's periodic images. Each functional takes the same structure, which r²SCAN+rVV10 in our DFT code relaxed, mostly from a learned potential's proposal. Each element's binding energies are tied to one measured line, so the functionals' agreement on their size shows little, and it's their changes between members that test them. The runs have a frozen core, and on our test molecules r²SCAN's 2p shifts of Al, Si, P and S were on average 6 to 7% larger than all-electron PySCF's, by up to 0.6 eV, and some metals' were off by as large a share or more. A small shift whose initial- and final-state parts nearly cancel can be off by a larger one. A member with unlike atoms of an element gives the sort that its note names. Unless the quantity names an element, that atom can be of another element from one member to the next, as the one that binds comes first. Outside metals each face has its own zero, its vacuum level, so a change of binding energy between faces includes that of their potentials, and spectra wouldn't show it as it stands. Members can differ in their site and coverage, and their own records have the known errors."], "members": [{"member": "HCl", "note": "2p3/2 of Cl, bonded to 3 Ru of the surface", "r²SCAN": 198.5, "RPBE": 198.6, "PBEsol": 198.66}, {"member": "Cl2", "note": "2p3/2 of Cl, bonded to 3 Ru of the surface", "r²SCAN": 198.5, "RPBE": 198.59, "PBEsol": 198.66}, {"member": "BCl3", "note": "2p3/2 of Cl, bonded to 3 Ru of the surface; its sort is unchecked against measurements", "r²SCAN": 198.77, "RPBE": 198.84, "PBEsol": 198.9}, {"member": "SOCl2", "note": "2p3/2 of Cl, bonded to 3 Ru of the surface", "r²SCAN": 198.4, "RPBE": 198.5, "PBEsol": 198.57}], "agreement": {"margin": 0.1, "all methods": {"on_each_member's_sign": {"agree": 4, "disagree": 0}, "on_each_pair's_order": {"agree": 3, "disagree": 0, "too_close_to_tell": 3}}, "RPBE against r²SCAN": {"on_each_member's_sign": {"agree": 4, "disagree": 0}, "on_each_pair's_order": {"agree": 3, "disagree": 0, "too_close_to_tell": 3}, "mean_difference": 0.09, "mean_absolute_difference_as_percent_of_the_mean_size": 0.0, "mean_absolute_difference_in_changes_between_members_as_percent_of_their_mean_size": 9.0}, "PBEsol against r²SCAN": {"on_each_member's_sign": {"agree": 4, "disagree": 0}, "on_each_pair's_order": {"agree": 3, "disagree": 0, "too_close_to_tell": 3}, "mean_difference": 0.155, "mean_absolute_difference_as_percent_of_the_mean_size": 0.1, "mean_absolute_difference_in_changes_between_members_as_percent_of_their_mean_size": 10.8}}}, {"quantity": "shift of the named atom's line from the free molecule's, in eV", "methods_and_checks": ["Plane-wave PAW DFT in VASP 6.6.1, as the difference of total energies with and without a core hole, corrected on a surface for the hole's periodic images. Each functional takes the same structure, which r²SCAN+rVV10 in our DFT code relaxed, mostly from a learned potential's proposal. Each element's binding energies are tied to one measured line, so the functionals' agreement on their size shows little, and it's their changes between members that test them. The runs have a frozen core, and on our test molecules r²SCAN's 2p shifts of Al, Si, P and S were on average 6 to 7% larger than all-electron PySCF's, by up to 0.6 eV, and some metals' were off by as large a share or more. A small shift whose initial- and final-state parts nearly cancel can be off by a larger one. A member with unlike atoms of an element gives the sort that its note names. Unless the quantity names an element, that atom can be of another element from one member to the next, as the one that binds comes first. Outside metals each face has its own zero, its vacuum level, so a change of binding energy between faces includes that of their potentials, and spectra wouldn't show it as it stands. Members can differ in their site and coverage, and their own records have the known errors."], "members": [{"member": "HCl", "note": "2p3/2 of Cl, bonded to 3 Ru of the surface; counted from free HCl's Cl bonded to H", "r²SCAN": -3.68, "RPBE": -3.77, "PBEsol": -3.43}, {"member": "Cl2", "note": "2p3/2 of Cl, bonded to 3 Ru of the surface; counted from free Cl2's Cl bonded to Cl", "r²SCAN": -4.21, "RPBE": -4.22, "PBEsol": -3.95}, {"member": "BCl3", "note": "1s of B in BCl2, bonded to 2 Cl, and to O of the surface; counted from free BCl3's B bonded to 3 Cl; its sort is unchecked against measurements", "r²SCAN": -3.35, "RPBE": -3.44, "PBEsol": -3.25}, {"member": "SOCl2", "note": "2p3/2 of Cl, bonded to 3 Ru of the surface; counted from free SOCl2's Cl bonded to S", "r²SCAN": -2.82, "RPBE": -2.8, "PBEsol": -2.55}], "agreement": {"margin": 0.1, "all methods": {"on_each_member's_sign": {"agree": 4, "disagree": 0}, "on_each_pair's_order": {"agree": 6, "disagree": 0}}, "RPBE against r²SCAN": {"on_each_member's_sign": {"agree": 4, "disagree": 0}, "on_each_pair's_order": {"agree": 6, "disagree": 0}, "mean_difference": -0.0425, "mean_absolute_difference_as_percent_of_the_mean_size": 1.5, "mean_absolute_difference_in_changes_between_members_as_percent_of_their_mean_size": 9.1}, "PBEsol against r²SCAN": {"on_each_member's_sign": {"agree": 4, "disagree": 0}, "on_each_pair's_order": {"agree": 6, "disagree": 0}, "mean_difference": 0.22, "mean_absolute_difference_as_percent_of_the_mean_size": 6.3, "mean_absolute_difference_in_changes_between_members_as_percent_of_their_mean_size": 11.6}}}, {"quantity": "shift from the substrate's own line, of a surface atom that the species has changed, in eV", "methods_and_checks": ["Plane-wave PAW DFT in VASP 6.6.1, as the difference of total energies with and without a core hole, corrected on a surface for the hole's periodic images. Each functional takes the same structure, which r²SCAN+rVV10 in our DFT code relaxed, mostly from a learned potential's proposal. Each element's binding energies are tied to one measured line, so the functionals' agreement on their size shows little, and it's their changes between members that test them. The runs have a frozen core, and on our test molecules r²SCAN's 2p shifts of Al, Si, P and S were on average 6 to 7% larger than all-electron PySCF's, by up to 0.6 eV, and some metals' were off by as large a share or more. A small shift whose initial- and final-state parts nearly cancel can be off by a larger one. A member with unlike atoms of an element gives the sort that its note names. Unless the quantity names an element, that atom can be of another element from one member to the next, as the one that binds comes first. Outside metals each face has its own zero, its vacuum level, so a change of binding energy between faces includes that of their potentials, and spectra wouldn't show it as it stands. Members can differ in their site and coverage, and their own records have the known errors."], "members": [{"member": "HCl", "note": "3d5/2 of surface Ru bonded to 9 Ru, and to Cl of the species", "r²SCAN": -0.4, "RPBE": -0.37, "PBEsol": -0.34}, {"member": "Cl2", "note": "3d5/2 of surface Ru bonded to 9 Ru, and to Cl of the species", "r²SCAN": -0.45, "RPBE": -0.41, "PBEsol": -0.39}, {"member": "BCl3", "note": "3d5/2 of surface Ru bonded to 9 Ru, and to Cl of the species; its sort is unchecked against measurements", "r²SCAN": -0.32, "RPBE": -0.29, "PBEsol": -0.26}, {"member": "SOCl2", "note": "3d5/2 of surface Ru bonded to 9 Ru, and to O of the species", "r²SCAN": -0.23, "RPBE": -0.2, "PBEsol": -0.18}], "agreement": {"margin": 0.1, "all methods": {"on_each_member's_sign": {"agree": 4, "disagree": 0}, "on_each_pair's_order": {"agree": 3, "disagree": 0, "too_close_to_tell": 3}}, "RPBE against r²SCAN": {"on_each_member's_sign": {"agree": 4, "disagree": 0}, "on_each_pair's_order": {"agree": 3, "disagree": 0, "too_close_to_tell": 3}, "mean_difference": 0.0325, "mean_absolute_difference_as_percent_of_the_mean_size": 9.3, "mean_absolute_difference_in_changes_between_members_as_percent_of_their_mean_size": 4.1}, "PBEsol against r²SCAN": {"on_each_member's_sign": {"agree": 4, "disagree": 0}, "on_each_pair's_order": {"agree": 3, "disagree": 0, "too_close_to_tell": 3}, "mean_difference": 0.0575, "mean_absolute_difference_as_percent_of_the_mean_size": 16.4, "mean_absolute_difference_in_changes_between_members_as_percent_of_their_mean_size": 4.1}}}]}